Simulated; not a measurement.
{"formula": "TaNbCo4", "space_group": "F-43m", "property": "plasma frequency and Fermi velocity", "method": {"name": "r²SCAN", "program": "The DFT code and BoltzTraP2 26.3.1", "known_error": "In our tests on 28 metals, its plasma frequencies missed the measured ones by 13% in the median and were mostly too high, most of all in the magnets Fe and FeSn, at 1.7 and 2.6 times the measured."}, "notes": ["BoltzTraP2 interpolated the bands from 104 irreducible k-points. The sums over the Fermi surface are at 300 K, without spin–orbit coupling. The plasma frequency is Drude's, unscreened. All electrons are taken to have one mean free path λ, which isn't calculated. Correlations that make electrons heavier are left out.", "These are the figures of the magnetic order that is given, and can change much with that order.", "The remaining notes are on the crystal's structure and ground state.", "r²SCAN puts the magnetic metals Cr, Fe and Co too low in energy beside many of their compounds, so one that has been made can seem unstable, most of all where that element is among its competing phases.", "r²SCAN can give a metal moments that are too large, or that the real one lacks, and can choose the wrong order."], "structure": {"cell": {"a": 6.766}, "sites": [["Ta", "4a", 0, 0, 0], ["Nb", "4c", 0.25, 0.25, 0.25], ["Co", "16e", 0.625, 0.625, 0.625]], "relaxed_in": "r²SCAN", "starting_structure": "a calculated one from the Alexandria database"}, "values": {"plasma_frequency_eV": 2.96, "rms_fermi_velocity_1e5_m_per_s": 2.67, "resistivity_times_mean_free_path_1e-16_ohm_m2": 16.5, "spin_polarisation_of_current_percent": 16}, "ground_state": {"method": "r²SCAN", "program": "dft", "energy_above_hull_meV_per_atom": 24, "magnetic_order": "ferromagnetic"}, "notes_on_the_results": {"notes": ["The mean plasma frequency is 2.26 eV for the majority spin and 1.92 eV for the minority spin, which add in squares. In these sums the two spins have 0.34 and 0.27 states per eV and atom, with root-mean-square velocities of 2.72 and 2.62 × 10⁵ m/s. With one relaxation time, the current's spin polarisation is 16%, in favour of the majority spin."]}, "run_times": {"this_property": ["r²SCAN single point with band energies, 2 runs (6 atoms, 11×11×11 k-mesh, spin-polarised): 22 s (bands at 45 k-points) and 34 s (bands at 104 k-points) on 4 vCPUs (AMD EPYC).", "r²SCAN single point with band energies (6 atoms, 11×11×11 k-mesh, bands at 320 k-points, spin-polarised): 18 s on 16 vCPUs (AMD EPYC).", "BoltzTraP2, band interpolation and Boltzmann transport, 2 runs (6 atoms, 15 bands): 12 s (45 irreducible k-points) and 13 s (104 irreducible k-points) on 4 vCPUs (AMD EPYC).", "Together these used 10 vCPU-minutes."]}}